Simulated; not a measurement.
{"series": "Al0.75Sc0.25N with 1 X on cation sites and 1 Si on cation sites, in a cell of 48 formula units, stress-free", "what_changes": "the element X", "about": "These values are gathered from the members' own records, and the series may have further members that aren't given here. A pair of members is compared in the methods that have both. The methods disagree on it if two put it in opposite orders, each by more than any stated margin, and it's otherwise too close to tell if one is within that margin. Signs are counted likewise. A percentage is null where the mean size is within the margin. Agreement between methods doesn't show that they're right.", "quantities": [{"quantity": "the rock salt phase's energy over the wurtzite phase's, in meV per formula unit", "methods_and_checks": ["DFT, from structures that the learned potential PET-MAD proposed. Each semilocal functional has its own relaxations, and any other method is a single point on those of r²SCAN+rVV10. Rock salt's cations are always quasi-random. The nearest checks against measurements follow, for r²SCAN+rVV10. The dopant's share past which rock salt is lower than wurtzite, against where it first appears in films: 33% off on 4 values (mark 25%). This missed our marks. It's 49% against 35 to 40% in AlScN, 37% against 58% in ZnMgO, and 19% against 30% in AlCrN."], "members": [{"member": "Mg", "r²SCAN+rVV10": 162.6, "r²SCAN": 207.3, "PBEsol": 79.3, "LDA": 57.6, "HSE06": 166.1}, {"member": "Ca", "r²SCAN+rVV10": 182.2, "r²SCAN": 227.0, "PBEsol": 97.3, "LDA": 76.2, "HSE06": 186.8}, {"member": "Zn", "r²SCAN+rVV10": 178.8, "r²SCAN": 223.7, "PBEsol": 95.3, "LDA": 74.7, "HSE06": 182.5}], "agreement": {"margin": 2.0, "all methods": {"on_each_member's_sign": {"agree": 3, "disagree": 0}, "on_each_pair's_order": {"agree": 2, "disagree": 0, "too_close_to_tell": 1}}, "r²SCAN against r²SCAN+rVV10": {"on_each_member's_sign": {"agree": 3, "disagree": 0}, "on_each_pair's_order": {"agree": 3, "disagree": 0}, "mean_difference": 44.8, "mean_absolute_difference_as_percent_of_the_mean_size": 25.7, "mean_absolute_difference_in_changes_between_members_as_percent_of_their_mean_size": 1.0}, "PBEsol against r²SCAN+rVV10": {"on_each_member's_sign": {"agree": 3, "disagree": 0}, "on_each_pair's_order": {"agree": 2, "disagree": 0, "too_close_to_tell": 1}, "mean_difference": -83.9, "mean_absolute_difference_as_percent_of_the_mean_size": 48.1, "mean_absolute_difference_in_changes_between_members_as_percent_of_their_mean_size": 8.2}, "LDA against r²SCAN+rVV10": {"on_each_member's_sign": {"agree": 3, "disagree": 0}, "on_each_pair's_order": {"agree": 2, "disagree": 0, "too_close_to_tell": 1}, "mean_difference": -105.0, "mean_absolute_difference_as_percent_of_the_mean_size": 60.2, "mean_absolute_difference_in_changes_between_members_as_percent_of_their_mean_size": 9.7}, "HSE06 against r²SCAN+rVV10": {"on_each_member's_sign": {"agree": 3, "disagree": 0}, "on_each_pair's_order": {"agree": 3, "disagree": 0}, "mean_difference": 3.93, "mean_absolute_difference_as_percent_of_the_mean_size": 2.3, "mean_absolute_difference_in_changes_between_members_as_percent_of_their_mean_size": 5.6}}}, {"quantity": "the wurtzite phase's gap, in eV", "methods_and_checks": ["DFT, from structures that the learned potential PET-MAD proposed. Each semilocal functional has its own relaxations, and any other method is a single point on those of r²SCAN+rVV10. The gap counts a defect's level. The nearest checks against measurements follow. The HSE06 gap, against AlScN, AlBN, AlYN and ZnMgO films: 12% off on 13 values (mark 10%); the changes are 39% off; 7 of 8 go the right way. This missed our marks."], "members": [{"member": "Mg", "r²SCAN+rVV10": 3.89, "r²SCAN": 3.92, "PBEsol": 3.41, "LDA": 3.38, "HSE06": 4.77}, {"member": "Ca", "r²SCAN+rVV10": 3.81, "r²SCAN": 3.82, "PBEsol": 3.35, "LDA": 3.33, "HSE06": 4.71}, {"member": "Zn", "r²SCAN+rVV10": 3.68, "r²SCAN": 3.7, "PBEsol": 3.24, "LDA": 3.21, "HSE06": 4.6}], "agreement": {"margin": 0.03, "all methods": {"on_each_member's_sign": {"agree": 3, "disagree": 0}, "on_each_pair's_order": {"agree": 3, "disagree": 0}}, "r²SCAN against r²SCAN+rVV10": {"on_each_member's_sign": {"agree": 3, "disagree": 0}, "on_each_pair's_order": {"agree": 3, "disagree": 0}, "mean_difference": 0.02, "mean_absolute_difference_as_percent_of_the_mean_size": 0.5, "mean_absolute_difference_in_changes_between_members_as_percent_of_their_mean_size": 9.5}, "PBEsol against r²SCAN+rVV10": {"on_each_member's_sign": {"agree": 3, "disagree": 0}, "on_each_pair's_order": {"agree": 3, "disagree": 0}, "mean_difference": -0.46, "mean_absolute_difference_as_percent_of_the_mean_size": 12.1, "mean_absolute_difference_in_changes_between_members_as_percent_of_their_mean_size": 19.0}, "LDA against r²SCAN+rVV10": {"on_each_member's_sign": {"agree": 3, "disagree": 0}, "on_each_pair's_order": {"agree": 3, "disagree": 0}, "mean_difference": -0.487, "mean_absolute_difference_as_percent_of_the_mean_size": 12.8, "mean_absolute_difference_in_changes_between_members_as_percent_of_their_mean_size": 19.0}, "HSE06 against r²SCAN+rVV10": {"on_each_member's_sign": {"agree": 3, "disagree": 0}, "on_each_pair's_order": {"agree": 3, "disagree": 0}, "mean_difference": 0.9, "mean_absolute_difference_as_percent_of_the_mean_size": 23.7, "mean_absolute_difference_in_changes_between_members_as_percent_of_their_mean_size": 19.0}}}, {"quantity": "the barrier to uniform reversal by the layered hexagonal structure, in meV per formula unit", "methods_and_checks": ["DFT, from structures that the learned potential PET-MAD proposed. Each semilocal functional has its own relaxations, and any other method is a single point on those of r²SCAN+rVV10. A barrier is its top over the starting state, so it leaves out the larger climb from any lower structure on the way. Barriers have no measured values. The nearest checks against measurements follow, for r²SCAN+rVV10. The steepest slope of a uniform reversal's energy against its polarisation, in stress-free cells, against alloy films' coercive fields: 4.0 times as large on 9 values (mark 50%). This missed our marks. In clamped AlScN it's 6 times. Films switch by nuclei and moving walls. That slope's relative changes, against those of coercive fields: the changes are 39% off; 12 of 14 go the right way. This met our marks."], "members": [{"member": "Mg", "r²SCAN+rVV10": 121.6, "r²SCAN": 131.0, "PBEsol": 89.2, "LDA": 83.4, "HSE06": 119.9}, {"member": "Ca", "r²SCAN+rVV10": 131.5, "r²SCAN": 141.0, "PBEsol": 97.2, "LDA": 91.4, "HSE06": 129.8}, {"member": "Zn", "r²SCAN+rVV10": 127.4, "r²SCAN": 137.1, "PBEsol": 93.8, "LDA": 88.0, "HSE06": 125.7}], "agreement": {"margin": 2.0, "all methods": {"on_each_member's_sign": {"agree": 3, "disagree": 0}, "on_each_pair's_order": {"agree": 3, "disagree": 0}}, "r²SCAN against r²SCAN+rVV10": {"on_each_member's_sign": {"agree": 3, "disagree": 0}, "on_each_pair's_order": {"agree": 3, "disagree": 0}, "mean_difference": 9.53, "mean_absolute_difference_as_percent_of_the_mean_size": 7.5, "mean_absolute_difference_in_changes_between_members_as_percent_of_their_mean_size": 3.0}, "PBEsol against r²SCAN+rVV10": {"on_each_member's_sign": {"agree": 3, "disagree": 0}, "on_each_pair's_order": {"agree": 3, "disagree": 0}, "mean_difference": -33.4, "mean_absolute_difference_as_percent_of_the_mean_size": 26.4, "mean_absolute_difference_in_changes_between_members_as_percent_of_their_mean_size": 19.2}, "LDA against r²SCAN+rVV10": {"on_each_member's_sign": {"agree": 3, "disagree": 0}, "on_each_pair's_order": {"agree": 3, "disagree": 0}, "mean_difference": -39.2, "mean_absolute_difference_as_percent_of_the_mean_size": 30.9, "mean_absolute_difference_in_changes_between_members_as_percent_of_their_mean_size": 19.2}, "HSE06 against r²SCAN+rVV10": {"on_each_member's_sign": {"agree": 3, "disagree": 0}, "on_each_pair's_order": {"agree": 3, "disagree": 0}, "mean_difference": -1.7, "mean_absolute_difference_as_percent_of_the_mean_size": 1.3, "mean_absolute_difference_in_changes_between_members_as_percent_of_their_mean_size": 0.0}}}, {"quantity": "the barrier on the lowest free path found, in meV per formula unit", "methods_and_checks": ["DFT, from structures that the learned potential PET-MAD proposed. Each semilocal functional has its own relaxations, and any other method is a single point on those of r²SCAN+rVV10. A barrier is its top over the starting state, so it leaves out the larger climb from any lower structure on the way. On a free path the rows of atoms needn't reverse in step, so its barrier depends on the cell's size. The main method is r²SCAN+rVV10. The other methods have only the saddle that is highest in the main one. Barriers have no measured values. The nearest checks against measurements follow, for r²SCAN+rVV10. The steepest slope of a uniform reversal's energy against its polarisation, in stress-free cells, against alloy films' coercive fields: 4.0 times as large on 9 values (mark 50%). This missed our marks. In clamped AlScN it's 6 times. Films switch by nuclei and moving walls. That slope's relative changes, against those of coercive fields: the changes are 39% off; 12 of 14 go the right way. This met our marks."], "members": [{"member": "Mg", "r²SCAN+rVV10": 75.4, "r²SCAN": 72.6, "PBEsol": 71.5, "LDA": 74.0, "HSE06": 71.7}, {"member": "Ca", "r²SCAN+rVV10": 73.6, "r²SCAN": 71.0, "PBEsol": 68.9, "LDA": 71.6, "HSE06": 69.6}, {"member": "Zn", "r²SCAN+rVV10": 75.2, "r²SCAN": 72.5, "PBEsol": 71.2, "LDA": 73.7, "HSE06": 71.5}], "agreement": {"margin": 2.0, "all methods": {"on_each_member's_sign": {"agree": 3, "disagree": 0}, "on_each_pair's_order": {"agree": 0, "disagree": 0, "too_close_to_tell": 3}}, "r²SCAN against r²SCAN+rVV10": {"on_each_member's_sign": {"agree": 3, "disagree": 0}, "on_each_pair's_order": {"agree": 0, "disagree": 0, "too_close_to_tell": 3}, "mean_difference": -2.7, "mean_absolute_difference_as_percent_of_the_mean_size": 3.6, "mean_absolute_difference_in_changes_between_members_as_percent_of_their_mean_size": null}, "PBEsol against r²SCAN+rVV10": {"on_each_member's_sign": {"agree": 3, "disagree": 0}, "on_each_pair's_order": {"agree": 0, "disagree": 0, "too_close_to_tell": 3}, "mean_difference": -4.2, "mean_absolute_difference_as_percent_of_the_mean_size": 5.6, "mean_absolute_difference_in_changes_between_members_as_percent_of_their_mean_size": null}, "LDA against r²SCAN+rVV10": {"on_each_member's_sign": {"agree": 3, "disagree": 0}, "on_each_pair's_order": {"agree": 0, "disagree": 0, "too_close_to_tell": 3}, "mean_difference": -1.63, "mean_absolute_difference_as_percent_of_the_mean_size": 2.2, "mean_absolute_difference_in_changes_between_members_as_percent_of_their_mean_size": null}, "HSE06 against r²SCAN+rVV10": {"on_each_member's_sign": {"agree": 3, "disagree": 0}, "on_each_pair's_order": {"agree": 0, "disagree": 0, "too_close_to_tell": 3}, "mean_difference": -3.8, "mean_absolute_difference_as_percent_of_the_mean_size": 5.1, "mean_absolute_difference_in_changes_between_members_as_percent_of_their_mean_size": null}}}, {"quantity": "the polarisation that reverses by the layered hexagonal structure, in μC/cm²", "methods_and_checks": ["DFT, from structures that the learned potential PET-MAD proposed. Each semilocal functional has its own relaxations, and any other method is a single point on those of r²SCAN+rVV10. The nearest checks against measurements follow, for r²SCAN+rVV10. The polarisation, against the remanent one of AlScN, AlBN, AlYN, AlGdN, GaScN and ZnMgO films: 7% off on 15 values (mark 10%); the changes are 37% off; 6 of 6 go the right way. This met our marks."], "members": [{"member": "Mg", "r²SCAN+rVV10": 117.6, "r²SCAN": 117.9, "PBEsol": 116.4, "LDA": 117.4}, {"member": "Ca", "r²SCAN+rVV10": 117.3, "r²SCAN": 117.6, "PBEsol": 116.0, "LDA": 117.1}, {"member": "Zn", "r²SCAN+rVV10": 118.2, "r²SCAN": 118.5, "PBEsol": 117.0, "LDA": 118.1}], "agreement": {"margin": 0.3, "all methods": {"on_each_member's_sign": {"agree": 3, "disagree": 0}, "on_each_pair's_order": {"agree": 2, "disagree": 0, "too_close_to_tell": 1}}, "r²SCAN against r²SCAN+rVV10": {"on_each_member's_sign": {"agree": 3, "disagree": 0}, "on_each_pair's_order": {"agree": 2, "disagree": 0, "too_close_to_tell": 1}, "mean_difference": 0.3, "mean_absolute_difference_as_percent_of_the_mean_size": 0.3, "mean_absolute_difference_in_changes_between_members_as_percent_of_their_mean_size": 0.0}, "PBEsol against r²SCAN+rVV10": {"on_each_member's_sign": {"agree": 3, "disagree": 0}, "on_each_pair's_order": {"agree": 2, "disagree": 0, "too_close_to_tell": 1}, "mean_difference": -1.23, "mean_absolute_difference_as_percent_of_the_mean_size": 1.0, "mean_absolute_difference_in_changes_between_members_as_percent_of_their_mean_size": 11.1}, "LDA against r²SCAN+rVV10": {"on_each_member's_sign": {"agree": 3, "disagree": 0}, "on_each_pair's_order": {"agree": 2, "disagree": 0, "too_close_to_tell": 1}, "mean_difference": -0.167, "mean_absolute_difference_as_percent_of_the_mean_size": 0.1, "mean_absolute_difference_in_changes_between_members_as_percent_of_their_mean_size": 11.1}}}]}